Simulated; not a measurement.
{"material": "amorphous Nb₀.₅Si₀.₅O₁.₉₃N₀.₂₁ on GaN", "family": "amorphous insulators on GaN and silicon carbide", "design": {"channel": "GaN", "host": "Si", "guest": "Nb", "share": 0.5, "nitrogen": 0.1}, "what": "one periodic stack of amorphous Nb₀.₅Si₀.₅O₁.₉₃N₀.₂₁ and GaN(0001), with two interfaces", "formula": "Ga120Nb18H18N128O78Si18", "method": "Quenched from the melt with the learned potential PET-MAD, and partly relaxed in r²SCAN with the channel's inner planes held. The barriers use this stack's line-up, HSE06 edges for the channel, and dielectric-dependent PBE0 edges for the vibrating glass. The channel is two mirrored halves, whose backs are capped with hydrogen and face each other across a gap.", "check_against_measurements": {"summary": "Barriers for holes were compared with 18 photoemission values from three groups, mostly of simple oxides on GaN. A change of insulator within one group's values was 0.63 eV off, against 1.03 eV for predicting no change, but among the metal oxides alone it was hardly better than predicting no change. Barriers for electrons failed the same check (1.6 eV off, no better than no change), and oxynitrides, the interface's own dipole and the other properties are unchecked.", "properties": {"barrier for holes": {"bar": "missed, with an error in a change of 0.63 eV, where 0.5 was allowed and predicting no change gives 1.03", "least_change_taken_as_resolved": "0.65 eV"}}, "failed": {"barrier for electrons": "an error in a change of 1.63 eV, against a bar of 0.50 and 1.60 for predicting no change"}}, "known_limit": "Against 12 measured cases on GaN and SiC, ten of this method's conduction edges were within about 0.8 eV, as often high as low. MgO's was about 3 eV too low, and that of an oxide of Al and Ti 1.5 eV too high. So a change in the barrier for electrons between insulators was no better than predicting none.", "caveats": ["By our own rule, a cell is partly crystallised if its cations' strongest Bragg peak is over half a perfect crystal's. Glassy ones have 0.15 to 0.4 of it, and some lie between.", "The hybrid's gaps of these glasses can miss those of real films by about 2 eV either way. Silica's is 9.9 eV against a measured 8.9 (Afanas'ev and Stesmans, 2000), and MgO's barriers on GaN are 2.3 eV for holes and 0.1 for electrons, against a measured 1.2 and 2.8 (Supardan and colleagues, 2019)."], "against_photoemission": "This very pair wasn't compared. In the check's SiO₂ on GaN, the barrier for holes is within 0.1 eV of the median of 2 series of measurements (whose values span 1.2 eV). Nitrogen moves the valence edge, and this design may miss by another amount.", "quench_ps": 13.8, "partly_crystallised": false, "strongest_bragg_peak_of_the_cations": 0.247, "barriers_ev": {"electrons": 1.499, "holes": 0.875}, "r2scan_gap_at_one_k_point_ev": 1.776, "largest_force_left_ev_angstrom": 0.07, "structure_from_learned_potential": {"lattice_angstrom": [[9.567, 5.524, 0.0], [-9.567, 5.524, 0.0], [0.0, 0.0, 49.859]], "sites_fractional": [["Ga", 0.9985, 0.4995, 0.5568], ["Ga", 0.1708, 0.8365, 0.5611], ["Ga", 0.0043, 0.0013, 0.559], ["Ga", 0.169, 0.3303, 0.5655], ["Ga", 0.3353, 0.6672, 0.5615], ["Ga", 0.3375, 0.1682, 0.5614], ["Ga", 0.4981, 0.4966, 0.5634], ["Ga", 0.6682, 0.8322, 0.5618], ["Ga", 0.503, 0.0017, 0.5636], ["Ga", 0.6736, 0.3382, 0.5636], ["Ga", 0.8357, 0.6683, 0.5618], ["Ga", 0.8347, 0.1637, 0.563], ["N", 0.167, 0.6667, 0.5497], ["N", 0.3385, 0.0012, 0.5497], ["N", 0.1702, 0.1694, 0.5487], ["N", 0.3306, 0.4981, 0.5502], ["N", 0.5024, 0.8357, 0.5495], ["N", 0.5078, 0.3358, 0.5496], ["N", 0.6661, 0.6636, 0.5505], ["N", 0.8337, 0.9981, 0.5491], ["N", 0.6705, 0.1682, 0.551], ["N", 0.8361, 0.5044, 0.5484], ["N", 0.0023, 0.8326, 0.5484], ["N", 0.0028, 0.3332, 0.5511], ["Ga", 0.1679, 0.6678, 0.5098], ["Ga", 0.3348, 0.0009, 0.5105], ["Ga", 0.1678, 0.1679, 0.5101], ["Ga", 0.3327, 0.499, 0.5111], ["Ga", 0.5007, 0.8344, 0.5106], ["Ga", 0.5016, 0.3342, 0.5108], ["Ga", 0.6659, 0.6657, 0.5108], ["Ga", 0.8327, 0.9994, 0.5101], ["Ga", 0.6668, 0.1669, 0.5113], ["Ga", 0.8321, 0.5003, 0.5095], ["Ga", 1.0, 0.8328, 0.5098], ["Ga", 0.0011, 0.3317, 0.5106], ["N", 0.0, 0.5, 0.4978], ["N", 0.1667, 0.8333, 0.4978], ["N", 0.0, 0.0, 0.4978], ["N", 0.1667, 0.3333, 0.4978], ["N", 0.3333, 0.6667, 0.4978], ["N", 0.3333, 0.1667, 0.4978], ["N", 0.5, 0.5, 0.4978], ["N", 0.6667, 0.8333, 0.4978], ["N", 0.5, 0.0, 0.4978], ["N", 0.6667, 0.3333, 0.4978], ["N", 0.8333, 0.6667, 0.4978], ["N", 0.8333, 0.1667, 0.4978], ["Ga", 0.0, 0.5, 0.4586], ["Ga", 0.1667, 0.8333, 0.4586], ["Ga", 0.0, 0.0, 0.4586], ["Ga", 0.1667, 0.3333, 0.4586], ["Ga", 0.3333, 0.6667, 0.4586], ["Ga", 0.3333, 0.1667, 0.4586], ["Ga", 0.5, 0.5, 0.4586], ["Ga", 0.6667, 0.8333, 0.4586], ["Ga", 0.5, 0.0, 0.4586], ["Ga", 0.6667, 0.3333, 0.4586], ["Ga", 0.8333, 0.6667, 0.4586], ["Ga", 0.8333, 0.1667, 0.4586], ["N", 0.1667, 0.6667, 0.4457], ["N", 0.3333, 1.0, 0.4457], ["N", 0.1667, 0.1667, 0.4457], ["N", 0.3333, 0.5, 0.4457], ["N", 0.5, 0.8333, 0.4457], ["N", 0.5, 0.3333, 0.4457], ["N", 0.6667, 0.6667, 0.4457], ["N", 0.8333, 1.0, 0.4457], ["N", 0.6667, 0.1667, 0.4457], ["N", 0.8333, 0.5, 0.4457], ["N", 0.0, 0.8333, 0.4457], ["N", 1.0, 0.3333, 0.4457], ["Ga", 0.1667, 0.6667, 0.4065], ["Ga", 0.3333, 1.0, 0.4065], ["Ga", 0.1667, 0.1667, 0.4065], ["Ga", 0.3333, 0.5, 0.4065], ["Ga", 0.5, 0.8333, 0.4065], ["Ga", 0.5, 0.3333, 0.4065], ["Ga", 0.6667, 0.6667, 0.4065], ["Ga", 0.8333, 1.0, 0.4065], ["Ga", 0.6667, 0.1667, 0.4065], ["Ga", 0.8333, 0.5, 0.4065], ["Ga", 0.0, 0.8333, 0.4065], ["Ga", 1.0, 0.3333, 0.4065], ["N", 0.0, 0.5, 0.3936], ["N", 0.1667, 0.8333, 0.3936], ["N", 0.0, 0.0, 0.3936], ["N", 0.1667, 0.3333, 0.3936], ["N", 0.3333, 0.6667, 0.3936], ["N", 0.3333, 0.1667, 0.3936], ["N", 0.5, 0.5, 0.3936], ["N", 0.6667, 0.8333, 0.3936], ["N", 0.5, 0.0, 0.3936], ["N", 0.6667, 0.3333, 0.3936], ["N", 0.8333, 0.6667, 0.3936], ["N", 0.8333, 0.1667, 0.3936], ["Ga", 0.0, 0.5, 0.3544], ["Ga", 0.1667, 0.8333, 0.3544], ["Ga", 0.0, 0.0, 0.3544], ["Ga", 0.1667, 0.3333, 0.3544], ["Ga", 0.3333, 0.6667, 0.3544], ["Ga", 0.3333, 0.1667, 0.3544], ["Ga", 0.5, 0.5, 0.3544], ["Ga", 0.6667, 0.8333, 0.3544], ["Ga", 0.5, 0.0, 0.3544], ["Ga", 0.6667, 0.3333, 0.3544], ["Ga", 0.8333, 0.6667, 0.3544], ["Ga", 0.8333, 0.1667, 0.3544], ["N", 0.1667, 0.6667, 0.3415], ["N", 0.3333, 1.0, 0.3415], ["N", 0.1667, 0.1667, 0.3415], ["N", 0.3333, 0.5, 0.3415], ["N", 0.5, 0.8333, 0.3415], ["N", 0.5, 0.3333, 0.3415], ["N", 0.6667, 0.6667, 0.3415], ["N", 0.8333, 1.0, 0.3415], ["N", 0.6667, 0.1667, 0.3415], ["N", 0.8333, 0.5, 0.3415], ["N", 0.0, 0.8333, 0.3415], ["N", 1.0, 0.3333, 0.3415], ["H", 0.3333, 1.0, 0.3211], ["H", 0.1667, 0.1667, 0.3211], ["H", 0.3333, 0.5, 0.3211], ["H", 0.5, 0.8333, 0.3211], ["H", 0.6667, 0.6667, 0.3211], ["H", 0.6667, 0.1667, 0.3211], ["H", 0.8333, 0.5, 0.3211], ["H", 0.0, 0.8333, 0.3211], ["H", 1.0, 0.3333, 0.3211], ["Ga", 0.0019, 0.5045, 0.0034], ["Ga", 0.17, 0.8333, 0.0019], ["Ga", 0.0031, 0.9986, 0.9993], ["Ga", 0.177, 0.3383, 0.9984], ["Ga", 0.3344, 0.6704, 0.0], ["Ga", 0.3327, 0.1652, 0.0014], ["Ga", 0.5019, 0.5047, 0.0017], ["Ga", 0.6642, 0.833, 0.9985], ["Ga", 0.5029, 0.0032, 0.0005], ["Ga", 0.6627, 0.332, 0.9999], ["Ga", 0.8286, 0.673, 0.9997], ["Ga", 0.8389, 0.1727, 0.9974], ["N", 0.1694, 0.6687, 0.0142], ["N", 0.3365, 0.0019, 0.0139], ["N", 0.1658, 0.1667, 0.0123], ["N", 0.334, 0.5047, 0.0133], ["N", 0.5007, 0.836, 0.0136], ["N", 0.4981, 0.3331, 0.0133], ["N", 0.6654, 0.6711, 0.0141], ["N", 0.8361, 0.0028, 0.0103], ["N", 0.6726, 0.1703, 0.0122], ["N", 0.8291, 0.5027, 0.0117], ["N", 0.001, 0.8326, 0.0131], ["N", 0.0064, 0.3355, 0.0121], ["Ga", 0.1683, 0.6675, 0.0528], ["Ga", 0.3344, 0.0003, 0.0525], ["Ga", 0.1662, 0.1668, 0.0518], ["Ga", 0.333, 0.5007, 0.052], ["Ga", 0.5003, 0.8333, 0.052], ["Ga", 0.4998, 0.3333, 0.0523], ["Ga", 0.6664, 0.6678, 0.0524], ["Ga", 0.8333, 0.0002, 0.0508], ["Ga", 0.6679, 0.1669, 0.0516], ["Ga", 0.8318, 0.5006, 0.0518], ["Ga", 0.9999, 0.8332, 0.0521], ["Ga", 0.0011, 0.3324, 0.0516], ["N", 0.0, 0.5, 0.0649], ["N", 0.1667, 0.8333, 0.0649], ["N", 0.0, 0.0, 0.0649], ["N", 0.1667, 0.3333, 0.0649], ["N", 0.3333, 0.6667, 0.0649], ["N", 0.3333, 0.1667, 0.0649], ["N", 0.5, 0.5, 0.0649], ["N", 0.6667, 0.8333, 0.0649], ["N", 0.5, 0.0, 0.0649], ["N", 0.6667, 0.3333, 0.0649], ["N", 0.8333, 0.6667, 0.0649], ["N", 0.8333, 0.1667, 0.0649], ["Ga", 0.0, 0.5, 0.1042], ["Ga", 0.1667, 0.8333, 0.1042], ["Ga", 0.0, 0.0, 0.1042], ["Ga", 0.1667, 0.3333, 0.1042], ["Ga", 0.3333, 0.6667, 0.1042], ["Ga", 0.3333, 0.1667, 0.1042], ["Ga", 0.5, 0.5, 0.1042], ["Ga", 0.6667, 0.8333, 0.1042], ["Ga", 0.5, 0.0, 0.1042], ["Ga", 0.6667, 0.3333, 0.1042], ["Ga", 0.8333, 0.6667, 0.1042], ["Ga", 0.8333, 0.1667, 0.1042], ["N", 0.1667, 0.6667, 0.117], ["N", 0.3333, 1.0, 0.117], ["N", 0.1667, 0.1667, 0.117], ["N", 0.3333, 0.5, 0.117], ["N", 0.5, 0.8333, 0.117], ["N", 0.5, 0.3333, 0.117], ["N", 0.6667, 0.6667, 0.117], ["N", 0.8333, 1.0, 0.117], ["N", 0.6667, 0.1667, 0.117], ["N", 0.8333, 0.5, 0.117], ["N", 0.0, 0.8333, 0.117], ["N", 1.0, 0.3333, 0.117], ["Ga", 0.1667, 0.6667, 0.1563], ["Ga", 0.3333, 1.0, 0.1563], ["Ga", 0.1667, 0.1667, 0.1563], ["Ga", 0.3333, 0.5, 0.1563], ["Ga", 0.5, 0.8333, 0.1563], ["Ga", 0.5, 0.3333, 0.1563], ["Ga", 0.6667, 0.6667, 0.1563], ["Ga", 0.8333, 1.0, 0.1563], ["Ga", 0.6667, 0.1667, 0.1563], ["Ga", 0.8333, 0.5, 0.1563], ["Ga", 0.0, 0.8333, 0.1563], ["Ga", 1.0, 0.3333, 0.1563], ["N", 0.0, 0.5, 0.1691], ["N", 0.1667, 0.8333, 0.1691], ["N", 0.0, 0.0, 0.1691], ["N", 0.1667, 0.3333, 0.1691], ["N", 0.3333, 0.6667, 0.1691], ["N", 0.3333, 0.1667, 0.1691], ["N", 0.5, 0.5, 0.1691], ["N", 0.6667, 0.8333, 0.1691], ["N", 0.5, 0.0, 0.1691], ["N", 0.6667, 0.3333, 0.1691], ["N", 0.8333, 0.6667, 0.1691], ["N", 0.8333, 0.1667, 0.1691], ["Ga", 0.0, 0.5, 0.2084], ["Ga", 0.1667, 0.8333, 0.2084], ["Ga", 0.0, 0.0, 0.2084], ["Ga", 0.1667, 0.3333, 0.2084], ["Ga", 0.3333, 0.6667, 0.2084], ["Ga", 0.3333, 0.1667, 0.2084], ["Ga", 0.5, 0.5, 0.2084], ["Ga", 0.6667, 0.8333, 0.2084], ["Ga", 0.5, 0.0, 0.2084], ["Ga", 0.6667, 0.3333, 0.2084], ["Ga", 0.8333, 0.6667, 0.2084], ["Ga", 0.8333, 0.1667, 0.2084], ["N", 0.1667, 0.6667, 0.2212], ["N", 0.3333, 1.0, 0.2212], ["N", 0.1667, 0.1667, 0.2212], ["N", 0.3333, 0.5, 0.2212], ["N", 0.5, 0.8333, 0.2212], ["N", 0.5, 0.3333, 0.2212], ["N", 0.6667, 0.6667, 0.2212], ["N", 0.8333, 1.0, 0.2212], ["N", 0.6667, 0.1667, 0.2212], ["N", 0.8333, 0.5, 0.2212], ["N", 0.0, 0.8333, 0.2212], ["N", 1.0, 0.3333, 0.2212], ["H", 0.3333, 1.0, 0.2417], ["H", 0.1667, 0.1667, 0.2417], ["H", 0.3333, 0.5, 0.2417], ["H", 0.5, 0.8333, 0.2417], ["H", 0.6667, 0.6667, 0.2417], ["H", 0.6667, 0.1667, 0.2417], ["H", 0.8333, 0.5, 0.2417], ["H", 0.0, 0.8333, 0.2417], ["H", 1.0, 0.3333, 0.2417], ["O", 0.2435, 0.5159, 0.8177], ["O", 0.4592, 0.8224, 0.9208], ["O", 0.4626, 0.2624, 0.687], ["Si", 0.6091, 0.6907, 0.6991], ["Nb", 0.3289, 0.8493, 0.7983], ["Si", 0.4964, 0.8503, 0.9531], ["O", 0.9091, 0.6712, 0.6902], ["N", 0.2504, 0.692, 0.7783], ["Si", 0.7717, 0.3613, 0.8929], ["O", 0.4471, 0.6486, 0.6446], ["O", 0.367, 0.5289, 0.7712], ["O", 0.9951, 0.1615, 0.8951], ["Nb", 0.9289, 0.8413, 0.677], ["Nb", 0.4013, 0.3674, 0.7083], ["N", 0.6651, 0.6202, 0.7898], ["O", 0.0671, 0.3842, 0.8614], ["O", 0.4802, 0.7231, 0.6978], ["Si", 0.8896, 0.5911, 0.855], ["O", 0.5945, 0.8074, 0.7689], ["O", 0.4138, 0.325, 0.9278], ["O", 0.3009, 0.7715, 0.8328], ["O", 0.3038, 0.6277, 0.8776], ["O", 0.5417, 0.9316, 0.6462], ["N", 0.9476, 0.8033, 0.7921], ["Nb", 0.1846, 0.5739, 0.8473], ["O", 0.0232, 0.4762, 0.6952], ["O", 0.9876, 0.7715, 0.9308], ["Nb", 0.9622, 0.3951, 0.9413], ["Nb", 0.0011, 0.1428, 0.6202], ["Nb", 0.0829, 0.9778, 0.7894], ["O", 0.864, 0.6938, 0.599], ["O", 0.8705, 0.15, 0.5987], ["O", 0.5323, 0.5316, 0.6875], ["O", 0.3821, 0.5361, 0.9235], ["O", 0.228, 0.3486, 0.9625], ["O", 0.5021, 0.9934, 0.9633], ["Si", 0.3754, 0.4274, 0.9464], ["Si", 0.7961, 0.727, 0.8102], ["Nb", 0.0118, 0.5983, 0.6701], ["N", 0.9771, 0.1867, 0.6555], ["O", 0.358, 0.3008, 0.6431], ["O", 0.1227, 0.0263, 0.9107], ["Si", 0.9099, 0.9935, 0.84], ["O", 0.8141, 0.6434, 0.8351], ["Nb", 0.497, 0.2192, 0.9356], ["O", 0.2386, 0.1971, 0.7199], ["O", 0.7403, 0.7917, 0.6789], ["O", 0.8375, 0.357, 0.8063], ["O", 0.636, 0.8517, 0.9627], ["O", 0.2274, 0.699, 0.6691], ["N", 0.1714, 0.2928, 0.6037], ["O", 0.3667, 0.0349, 0.9215], ["O", 0.8544, 0.9017, 0.9195], ["Si", 0.553, 0.0681, 0.6314], ["O", 0.8316, 0.3153, 0.7476], ["O", 0.3191, 0.1322, 0.9639], ["O", 0.4939, 0.4356, 0.7393], ["Si", 0.8949, 0.8362, 0.945], ["O", 0.9452, 0.9439, 0.8681], ["O", 0.0453, 0.0611, 0.8196], ["O", 0.628, 0.3818, 0.6438], ["O", 0.3486, 0.191, 0.5973], ["O", 0.8815, 0.1223, 0.8471], ["Si", 0.2403, 0.5365, 0.7846], ["O", 0.5155, 0.9762, 0.7854], ["Nb", 0.8066, 0.174, 0.7227], ["Si", 0.946, 0.233, 0.8723], ["Si", 0.4756, 0.2646, 0.6547], ["Nb", 0.0139, 0.8379, 0.6157], ["O", 0.3526, 0.7047, 0.9631], ["O", 0.1876, 0.8438, 0.9651], ["O", 0.2618, 0.43, 0.6996], ["O", 0.8735, 0.2269, 0.9607], ["O", 0.6435, 0.012, 0.7358], ["O", 0.1756, 0.4462, 0.6562], ["Si", 0.9909, 0.6561, 0.9107], ["Si", 0.9793, 0.0074, 0.8986], ["O", 0.5144, 0.9943, 0.601], ["O", 0.5069, 0.5068, 0.9658], ["O", 0.4449, 0.1116, 0.6439], ["O", 0.2479, 0.9653, 0.7925], ["O", 0.3414, 0.7028, 0.5977], ["O", 0.967, 0.9503, 0.6435], ["Nb", 0.3232, 0.6036, 0.6741], ["O", 0.0199, 0.9718, 0.9618], ["O", 0.0522, 0.0443, 0.7558], ["O", 0.6171, 0.2703, 0.9054], ["O", 0.7499, 0.386, 0.5969], ["O", 0.6732, 0.7031, 0.7284], ["O", 0.0172, 0.5284, 0.9665], ["O", 0.4567, 0.4684, 0.599], ["O", 0.1232, 0.4499, 0.923], ["Nb", 0.8944, 0.2898, 0.7819], ["O", 0.79, 0.086, 0.7787], ["O", 0.7073, 0.202, 0.6331], ["O", 0.7743, 0.436, 0.8651], ["O", 0.0257, 0.5922, 0.8418], ["O", 0.9513, 0.6898, 0.8814], ["Nb", 0.2988, 0.643, 0.9151], ["O", 0.7858, 0.8588, 0.8244], ["Si", 0.7526, 0.367, 0.629], ["Nb", 0.5648, 0.6221, 0.7619], ["Nb", 0.4979, 0.7911, 0.6191], ["O", 0.6492, 0.8194, 0.599], ["O", 0.0914, 0.3966, 0.777], ["Nb", 0.202, 0.9755, 0.9412], ["O", 0.0452, 0.7867, 0.6508], ["O", 0.8108, 0.2326, 0.6895], ["O", 0.0097, 0.9924, 0.5963], ["O", 0.7952, 0.7204, 0.9656], ["O", 0.1542, 0.6985, 0.9124], ["O", 0.165, 0.8507, 0.5979], ["O", 0.6237, 0.2995, 0.9632], ["Nb", 0.043, 0.3173, 0.6825], ["Si", 0.6334, 0.9662, 0.7678], ["N", 0.9083, 0.4838, 0.6431], ["Si", 0.0752, 0.1002, 0.7255], ["Si", 0.3382, 0.3191, 0.6111], ["O", 0.023, 0.9679, 0.7041], ["N", 0.9854, 0.1847, 0.7175], ["O", 0.8268, 0.2516, 0.8878], ["N", 0.879, 0.4799, 0.9164]]}, "structure_after_r2scan": {"lattice_angstrom": [[9.567, 5.524, 0.0], [-9.567, 5.524, 0.0], [0.0, 0.0, 49.859]], "sites_fractional": [["Ga", 0.9981, 0.4996, 0.5569], ["Ga", 0.1682, 0.8364, 0.5619], ["Ga", 0.0031, 0.0006, 0.5597], ["Ga", 0.1669, 0.3295, 0.5657], ["Ga", 0.3334, 0.6677, 0.5617], ["Ga", 0.3351, 0.1682, 0.5618], ["Ga", 0.4959, 0.496, 0.5641], ["Ga", 0.6651, 0.8309, 0.5628], ["Ga", 0.5004, 0.0013, 0.564], ["Ga", 0.67, 0.3376, 0.5637], ["Ga", 0.8334, 0.6677, 0.5626], ["Ga", 0.8333, 0.1626, 0.564], ["N", 0.1657, 0.6675, 0.5496], ["N", 0.3362, 0.001, 0.55], ["N", 0.1684, 0.1688, 0.5486], ["N", 0.329, 0.4984, 0.5504], ["N", 0.5011, 0.8361, 0.5496], ["N", 0.505, 0.3356, 0.5496], ["N", 0.6638, 0.6633, 0.5508], ["N", 0.8315, 0.9971, 0.5497], ["N", 0.6693, 0.168, 0.5515], ["N", 0.8347, 0.5037, 0.5488], ["N", 0.0001, 0.8318, 0.5485], ["N", 0.0005, 0.3321, 0.5512], ["Ga", 0.1679, 0.6682, 0.51], ["Ga", 0.3344, 0.0008, 0.5108], ["Ga", 0.1676, 0.1677, 0.5103], ["Ga", 0.3326, 0.499, 0.5113], ["Ga", 0.5007, 0.8345, 0.5108], ["Ga", 0.501, 0.3342, 0.5109], ["Ga", 0.6656, 0.6657, 0.5112], ["Ga", 0.8324, 0.9991, 0.5107], ["Ga", 0.6667, 0.1668, 0.5116], ["Ga", 0.8319, 0.5006, 0.5098], ["Ga", 0.9998, 0.8328, 0.5101], ["Ga", 0.0008, 0.3313, 0.5108], ["N", 0.0, 0.5, 0.4978], ["N", 0.1667, 0.8333, 0.4978], ["N", 0.0, 0.0, 0.4978], ["N", 0.1667, 0.3333, 0.4978], ["N", 0.3333, 0.6667, 0.4978], ["N", 0.3333, 0.1667, 0.4978], ["N", 0.5, 0.5, 0.4978], ["N", 0.6667, 0.8333, 0.4978], ["N", 0.5, 0.0, 0.4978], ["N", 0.6667, 0.3333, 0.4978], ["N", 0.8333, 0.6667, 0.4978], ["N", 0.8333, 0.1667, 0.4978], ["Ga", 0.0, 0.5, 0.4586], ["Ga", 0.1667, 0.8333, 0.4586], ["Ga", 0.0, 0.0, 0.4586], ["Ga", 0.1667, 0.3333, 0.4586], ["Ga", 0.3333, 0.6667, 0.4586], ["Ga", 0.3333, 0.1667, 0.4586], ["Ga", 0.5, 0.5, 0.4586], ["Ga", 0.6667, 0.8333, 0.4586], ["Ga", 0.5, 0.0, 0.4586], ["Ga", 0.6667, 0.3333, 0.4586], ["Ga", 0.8333, 0.6667, 0.4586], ["Ga", 0.8333, 0.1667, 0.4586], ["N", 0.1667, 0.6667, 0.4457], ["N", 0.3333, 1.0, 0.4457], ["N", 0.1667, 0.1667, 0.4457], ["N", 0.3333, 0.5, 0.4457], ["N", 0.5, 0.8333, 0.4457], ["N", 0.5, 0.3333, 0.4457], ["N", 0.6667, 0.6667, 0.4457], ["N", 0.8333, 1.0, 0.4457], ["N", 0.6667, 0.1667, 0.4457], ["N", 0.8333, 0.5, 0.4457], ["N", 0.0, 0.8333, 0.4457], ["N", 1.0, 0.3333, 0.4457], ["Ga", 0.1667, 0.6667, 0.4065], ["Ga", 0.3333, 1.0, 0.4065], ["Ga", 0.1667, 0.1667, 0.4065], ["Ga", 0.3333, 0.5, 0.4065], ["Ga", 0.5, 0.8333, 0.4065], ["Ga", 0.5, 0.3333, 0.4065], ["Ga", 0.6667, 0.6667, 0.4065], ["Ga", 0.8333, 1.0, 0.4065], ["Ga", 0.6667, 0.1667, 0.4065], ["Ga", 0.8333, 0.5, 0.4065], ["Ga", 0.0, 0.8333, 0.4065], ["Ga", 1.0, 0.3333, 0.4065], ["N", 0.0, 0.5, 0.3936], ["N", 0.1667, 0.8333, 0.3936], ["N", 0.0, 0.0, 0.3936], ["N", 0.1667, 0.3333, 0.3936], ["N", 0.3333, 0.6667, 0.3936], ["N", 0.3333, 0.1667, 0.3936], ["N", 0.5, 0.5, 0.3936], ["N", 0.6667, 0.8333, 0.3936], ["N", 0.5, 0.0, 0.3936], ["N", 0.6667, 0.3333, 0.3936], ["N", 0.8333, 0.6667, 0.3936], ["N", 0.8333, 0.1667, 0.3936], ["Ga", 0.0, 0.5, 0.3544], ["Ga", 0.1667, 0.8333, 0.3544], ["Ga", 0.0, 0.0, 0.3544], ["Ga", 0.1667, 0.3333, 0.3544], ["Ga", 0.3333, 0.6667, 0.3544], ["Ga", 0.3333, 0.1667, 0.3544], ["Ga", 0.5, 0.5, 0.3544], ["Ga", 0.6667, 0.8333, 0.3544], ["Ga", 0.5, 0.0, 0.3544], ["Ga", 0.6667, 0.3333, 0.3544], ["Ga", 0.8333, 0.6667, 0.3544], ["Ga", 0.8333, 0.1667, 0.3544], ["N", 0.1667, 0.6667, 0.3415], ["N", 0.3333, 1.0, 0.3415], ["N", 0.1667, 0.1667, 0.3415], ["N", 0.3333, 0.5, 0.3415], ["N", 0.5, 0.8333, 0.3415], ["N", 0.5, 0.3333, 0.3415], ["N", 0.6667, 0.6667, 0.3415], ["N", 0.8333, 1.0, 0.3415], ["N", 0.6667, 0.1667, 0.3415], ["N", 0.8333, 0.5, 0.3415], ["N", 0.0, 0.8333, 0.3415], ["N", 1.0, 0.3333, 0.3415], ["H", 0.3333, 1.0, 0.3211], ["H", 0.1667, 0.1667, 0.3211], ["H", 0.3333, 0.5, 0.3211], ["H", 0.5, 0.8333, 0.3211], ["H", 0.6667, 0.6667, 0.3211], ["H", 0.6667, 0.1667, 0.3211], ["H", 0.8333, 0.5, 0.3211], ["H", 0.0, 0.8333, 0.3211], ["H", 1.0, 0.3333, 0.3211], ["Ga", 0.0011, 0.5023, 0.003], ["Ga", 0.1689, 0.8316, 0.0019], ["Ga", 0.0018, 0.9964, 0.9992], ["Ga", 0.1758, 0.3364, 0.9985], ["Ga", 0.3336, 0.6685, 0.0004], ["Ga", 0.3313, 0.1628, 0.0011], ["Ga", 0.5006, 0.5025, 0.0017], ["Ga", 0.6626, 0.8312, 0.9985], ["Ga", 0.5019, 0.0007, 0.0004], ["Ga", 0.6608, 0.3296, 0.9997], ["Ga", 0.8277, 0.6711, 0.9999], ["Ga", 0.8381, 0.1713, 0.9974], ["N", 0.168, 0.6667, 0.0142], ["N", 0.3357, 0.0001, 0.0138], ["N", 0.1649, 0.1647, 0.0122], ["N", 0.3331, 0.5026, 0.0135], ["N", 0.5, 0.8344, 0.0139], ["N", 0.4967, 0.3308, 0.0133], ["N", 0.6643, 0.6693, 0.0141], ["N", 0.8352, 0.0012, 0.0103], ["N", 0.6714, 0.1684, 0.0122], ["N", 0.8284, 0.5007, 0.0115], ["N", 0.0001, 0.8311, 0.0132], ["N", 0.0055, 0.334, 0.0122], ["Ga", 0.168, 0.6672, 0.0527], ["Ga", 0.3343, 0.0002, 0.0524], ["Ga", 0.1661, 0.1665, 0.0517], ["Ga", 0.3328, 0.5005, 0.0521], ["Ga", 0.5002, 0.8333, 0.0521], ["Ga", 0.4995, 0.3329, 0.0522], ["Ga", 0.6662, 0.6677, 0.0524], ["Ga", 0.8331, 0.0001, 0.0507], ["Ga", 0.6677, 0.1666, 0.0515], ["Ga", 0.8317, 0.5004, 0.0516], ["Ga", 0.9998, 0.8331, 0.0521], ["Ga", 0.001, 0.3322, 0.0515], ["N", 0.0, 0.5, 0.0649], ["N", 0.1667, 0.8333, 0.0649], ["N", 0.0, 0.0, 0.0649], ["N", 0.1667, 0.3333, 0.0649], ["N", 0.3333, 0.6667, 0.0649], ["N", 0.3333, 0.1667, 0.0649], ["N", 0.5, 0.5, 0.0649], ["N", 0.6667, 0.8333, 0.0649], ["N", 0.5, 0.0, 0.0649], ["N", 0.6667, 0.3333, 0.0649], ["N", 0.8333, 0.6667, 0.0649], ["N", 0.8333, 0.1667, 0.0649], ["Ga", 0.0, 0.5, 0.1042], ["Ga", 0.1667, 0.8333, 0.1042], ["Ga", 0.0, 0.0, 0.1042], ["Ga", 0.1667, 0.3333, 0.1042], ["Ga", 0.3333, 0.6667, 0.1042], ["Ga", 0.3333, 0.1667, 0.1042], ["Ga", 0.5, 0.5, 0.1042], ["Ga", 0.6667, 0.8333, 0.1042], ["Ga", 0.5, 0.0, 0.1042], ["Ga", 0.6667, 0.3333, 0.1042], ["Ga", 0.8333, 0.6667, 0.1042], ["Ga", 0.8333, 0.1667, 0.1042], ["N", 0.1667, 0.6667, 0.117], ["N", 0.3333, 1.0, 0.117], ["N", 0.1667, 0.1667, 0.117], ["N", 0.3333, 0.5, 0.117], ["N", 0.5, 0.8333, 0.117], ["N", 0.5, 0.3333, 0.117], ["N", 0.6667, 0.6667, 0.117], ["N", 0.8333, 1.0, 0.117], ["N", 0.6667, 0.1667, 0.117], ["N", 0.8333, 0.5, 0.117], ["N", 0.0, 0.8333, 0.117], ["N", 1.0, 0.3333, 0.117], ["Ga", 0.1667, 0.6667, 0.1563], ["Ga", 0.3333, 1.0, 0.1563], ["Ga", 0.1667, 0.1667, 0.1563], ["Ga", 0.3333, 0.5, 0.1563], ["Ga", 0.5, 0.8333, 0.1563], ["Ga", 0.5, 0.3333, 0.1563], ["Ga", 0.6667, 0.6667, 0.1563], ["Ga", 0.8333, 1.0, 0.1563], ["Ga", 0.6667, 0.1667, 0.1563], ["Ga", 0.8333, 0.5, 0.1563], ["Ga", 0.0, 0.8333, 0.1563], ["Ga", 1.0, 0.3333, 0.1563], ["N", 0.0, 0.5, 0.1691], ["N", 0.1667, 0.8333, 0.1691], ["N", 0.0, 0.0, 0.1691], ["N", 0.1667, 0.3333, 0.1691], ["N", 0.3333, 0.6667, 0.1691], ["N", 0.3333, 0.1667, 0.1691], ["N", 0.5, 0.5, 0.1691], ["N", 0.6667, 0.8333, 0.1691], ["N", 0.5, 0.0, 0.1691], ["N", 0.6667, 0.3333, 0.1691], ["N", 0.8333, 0.6667, 0.1691], ["N", 0.8333, 0.1667, 0.1691], ["Ga", 0.0, 0.5, 0.2084], ["Ga", 0.1667, 0.8333, 0.2084], ["Ga", 0.0, 0.0, 0.2084], ["Ga", 0.1667, 0.3333, 0.2084], ["Ga", 0.3333, 0.6667, 0.2084], ["Ga", 0.3333, 0.1667, 0.2084], ["Ga", 0.5, 0.5, 0.2084], ["Ga", 0.6667, 0.8333, 0.2084], ["Ga", 0.5, 0.0, 0.2084], ["Ga", 0.6667, 0.3333, 0.2084], ["Ga", 0.8333, 0.6667, 0.2084], ["Ga", 0.8333, 0.1667, 0.2084], ["N", 0.1667, 0.6667, 0.2212], ["N", 0.3333, 1.0, 0.2212], ["N", 0.1667, 0.1667, 0.2212], ["N", 0.3333, 0.5, 0.2212], ["N", 0.5, 0.8333, 0.2212], ["N", 0.5, 0.3333, 0.2212], ["N", 0.6667, 0.6667, 0.2212], ["N", 0.8333, 1.0, 0.2212], ["N", 0.6667, 0.1667, 0.2212], ["N", 0.8333, 0.5, 0.2212], ["N", 0.0, 0.8333, 0.2212], ["N", 1.0, 0.3333, 0.2212], ["H", 0.3333, 1.0, 0.2417], ["H", 0.1667, 0.1667, 0.2417], ["H", 0.3333, 0.5, 0.2417], ["H", 0.5, 0.8333, 0.2417], ["H", 0.6667, 0.6667, 0.2417], ["H", 0.6667, 0.1667, 0.2417], ["H", 0.8333, 0.5, 0.2417], ["H", 0.0, 0.8333, 0.2417], ["H", 1.0, 0.3333, 0.2417], ["O", 0.2263, 0.5022, 0.8166], ["O", 0.4533, 0.8152, 0.9208], ["O", 0.4434, 0.2593, 0.6877], ["Si", 0.5998, 0.6911, 0.7006], ["Nb", 0.3101, 0.8409, 0.7988], ["Si", 0.4916, 0.8433, 0.953], ["O", 0.918, 0.6846, 0.6924], ["N", 0.2298, 0.6846, 0.7788], ["Si", 0.7669, 0.3554, 0.8938], ["O", 0.4213, 0.6484, 0.6459], ["O", 0.3467, 0.5239, 0.7696], ["O", 0.9923, 0.1551, 0.8956], ["Nb", 0.9221, 0.8385, 0.6785], ["Nb", 0.3816, 0.3646, 0.7085], ["N", 0.6318, 0.6019, 0.7929], ["O", 0.0548, 0.3733, 0.8612], ["O", 0.4789, 0.7368, 0.7003], ["Si", 0.8801, 0.5816, 0.8549], ["O", 0.5861, 0.8015, 0.7714], ["O", 0.407, 0.3186, 0.928], ["O", 0.2902, 0.7602, 0.8328], ["O", 0.2959, 0.6154, 0.8767], ["O", 0.5347, 0.9336, 0.6466], ["N", 0.9162, 0.7935, 0.7918], ["Nb", 0.1736, 0.5635, 0.8465], ["O", 0.9707, 0.4681, 0.6983], ["O", 0.9825, 0.7649, 0.9309], ["Nb", 0.9602, 0.3869, 0.9406], ["Nb", 0.9974, 0.1413, 0.6214], ["Nb", 0.0568, 0.9653, 0.7895], ["O", 0.8554, 0.6958, 0.5994], ["O", 0.8649, 0.1472, 0.6], ["O", 0.507, 0.5339, 0.6881], ["O", 0.3806, 0.5337, 0.9237], ["O", 0.2243, 0.3452, 0.9626], ["O", 0.4986, 0.9872, 0.9634], ["Si", 0.3715, 0.4234, 0.9463], ["Si", 0.7711, 0.7128, 0.8116], ["Nb", 0.012, 0.5916, 0.6697], ["N", 0.9935, 0.2059, 0.6562], ["O", 0.3418, 0.2954, 0.6434], ["O", 0.1175, 0.0174, 0.9105], ["Si", 0.8896, 0.9792, 0.8412], ["O", 0.8011, 0.6316, 0.8355], ["Nb", 0.4907, 0.2134, 0.9357], ["O", 0.2175, 0.2036, 0.7213], ["O", 0.7309, 0.7857, 0.6801], ["O", 0.818, 0.3507, 0.8063], ["O", 0.6321, 0.8459, 0.9628], ["O", 0.2359, 0.7246, 0.6788], ["N", 0.1659, 0.2922, 0.6036], ["O", 0.3627, 0.0284, 0.9217], ["O", 0.8497, 0.8968, 0.92], ["Si", 0.5427, 0.0686, 0.6317], ["O", 0.7954, 0.3024, 0.7475], ["O", 0.3142, 0.1256, 0.9639], ["O", 0.4757, 0.428, 0.739], ["Si", 0.8915, 0.8309, 0.9451], ["O", 0.9341, 0.9327, 0.8688], ["O", 0.0214, 0.0466, 0.8201], ["O", 0.6097, 0.3792, 0.6448], ["O", 0.347, 0.1929, 0.5976], ["O", 0.8615, 0.1072, 0.8493], ["Si", 0.2186, 0.5279, 0.7838], ["O", 0.4959, 0.9672, 0.7851], ["Nb", 0.7809, 0.1644, 0.7228], ["Si", 0.9371, 0.2237, 0.8732], ["Si", 0.4589, 0.26, 0.6554], ["Nb", 0.0072, 0.8364, 0.6166], ["O", 0.35, 0.6997, 0.9638], ["O", 0.1819, 0.8367, 0.9653], ["O", 0.2373, 0.4309, 0.6979], ["O", 0.8694, 0.2211, 0.9609], ["O", 0.6262, 0.9974, 0.7364], ["O", 0.1273, 0.4882, 0.6601], ["Si", 0.986, 0.65, 0.9105], ["Si", 0.9735, 0.9998, 0.8987], ["O", 0.503, 0.9926, 0.6015], ["O", 0.5024, 0.5016, 0.9659], ["O", 0.4327, 0.1082, 0.6449], ["O", 0.218, 0.9467, 0.7939], ["O", 0.3334, 0.703, 0.5976], ["O", 0.9614, 0.9526, 0.6434], ["Nb", 0.3175, 0.6181, 0.6784], ["O", 0.017, 0.9664, 0.9619], ["O", 0.0308, 0.0415, 0.7565], ["O", 0.6114, 0.2649, 0.9059], ["O", 0.7297, 0.3908, 0.5975], ["O", 0.6591, 0.6956, 0.73], ["O", 0.0175, 0.5182, 0.9662], ["O", 0.4512, 0.4687, 0.5996], ["O", 0.1223, 0.4454, 0.9221], ["Nb", 0.8717, 0.2856, 0.7809], ["O", 0.7722, 0.0816, 0.7796], ["O", 0.6951, 0.2053, 0.6327], ["O", 0.7688, 0.4258, 0.8656], ["O", 0.0153, 0.5831, 0.8413], ["O", 0.9436, 0.681, 0.8813], ["Nb", 0.2942, 0.6361, 0.9139], ["O", 0.7615, 0.8421, 0.8271], ["Si", 0.7359, 0.3701, 0.6295], ["Nb", 0.5465, 0.6145, 0.7634], ["Nb", 0.4866, 0.7899, 0.6199], ["O", 0.6376, 0.8152, 0.5999], ["O", 0.0689, 0.391, 0.7757], ["Nb", 0.1971, 0.9675, 0.9409], ["O", 0.0376, 0.7849, 0.6514], ["O", 0.7925, 0.2172, 0.6884], ["O", 0.0129, 0.9948, 0.5965], ["O", 0.7931, 0.7157, 0.966], ["O", 0.1498, 0.6936, 0.9123], ["O", 0.1573, 0.8457, 0.5985], ["O", 0.6172, 0.2944, 0.9634], ["Nb", 0.0177, 0.3244, 0.6842], ["Si", 0.6177, 0.9581, 0.7688], ["N", 0.888, 0.4891, 0.6437], ["Si", 0.0539, 0.1023, 0.7267], ["Si", 0.3315, 0.3185, 0.6112], ["O", 0.0062, 0.9737, 0.7047], ["N", 0.9655, 0.1893, 0.7198], ["O", 0.8249, 0.2464, 0.8906], ["N", 0.8747, 0.4754, 0.9171]]}, "definitions": "The barrier for holes is the channel's valence edge less the insulator's, and that for electrons is the insulator's conduction edge less the channel's. By our own rule, the glass's valence edge passes over one filled level for every 20 anions, which in oxides usually puts it 0.2 to 0.7 eV under the highest, and with nitrogen can put it further. Its conduction edge passes over up to as many empty levels that are spread over fewer than ten atoms.", "run_times": ["r²SCAN and HSE06 on the channel's crystal (4 atoms): 11 s on 16 vCPUs (Intel Xeon).", "melt, quench and vibrations of the glass with PET-MAD, 6 runs (107 atoms): 1,673 to 2,183 s each on 4 vCPUs (AMD EPYC).", "r²SCAN relaxation of the glass in the DFT code, 6 runs (107 atoms): 275 to 1,195 s each on 16 vCPUs (Intel Xeon).", "levels of the glass in the DFT code, once with HSE06 and twice with dielectric-dependent PBE0, 6 runs (107 atoms): 284 to 1,560 s each on 16 vCPUs (Intel Xeon).", "melt and quench of the insulator on the channel with PET-MAD, 10 runs (290 atoms): 813 to 2,011 s each on 16 vCPUs (AMD EPYC, Intel Xeon).", "r²SCAN relaxation of the stack in the DFT code, 10 runs (380 atoms): 601 to 1,205 s each on 16 vCPUs (Intel Xeon)."]}